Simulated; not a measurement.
{"formula": "Ba2Au7Sb", "space_group": "P-4m2", "property": "optical response and colour of a metal", "method": {"name": "r²SCAN", "program": "dft", "known_error": "In our tests on 21 metals, its reflectance near 633 nm missed the measured one by 4 percentage points in the median, but by 19 to 28 in copper, TiN and AuAl₂, and in an earlier test by 38 in VN."}, "notes": ["The spectrum is that of independent particles, without local fields or spin–orbit coupling. The free electrons' damping isn't calculated, but taken as 0.1 eV. The transitions between bands are smeared by 0.1 eV, and their lifetimes, which would smooth peaks and dips, are left out.", "A reflectance is a flat surface's at normal incidence, and the colour is that of its mirror reflection in daylight. They and ε are means over polarisations. The film is free-standing and has that mean ε, and the sunlight is AM1.5G. The sphere is far smaller than the wavelength, and a value for a range is a mean over photon energy.", "r²SCAN puts the filled d bands of Au too high, so any transitions from them begin too low, in a true metal by some tenths of an eV.", "The lowest plasmon is taken as the first energy at which ε₁ rises through zero with an ε₂ under 2, or under 5 if that zero is sharp."], "caution": "The crystal's structure or ground state is in some doubt; see the notes after the results.", "structure": {"cell": {"a": 4.543, "c": 12.01}, "sites": [["Ba", "2g", 0, 0.5, 0.2386], ["Au", "1a", 0, 0, 0], ["Au", "1b", 0.5, 0.5, 0], ["Au", "1c", 0.5, 0.5, 0.5], ["Au", "2g", 0, 0.5, 0.6406], ["Au", "2g", 0, 0.5, 0.8634], ["Sb", "1d", 0, 0, 0.5]], "relaxed_in": "r²SCAN", "starting_structure": "a calculated one from the Alexandria database"}, "values": {"unscreened_plasma_energy_of_free_electrons_eV": 3.73, "least_unscreened_plasma_energy_over_polarisations_eV": 2.2, "polarisation_of_plasmon_and_onset": "across c", "lowest_plasmon_eV": null, "interband_onset_eV": null, "reflectance_percent": {"450 nm": 48, "550 nm": 52, "633 nm": 57, "650 nm": 57}, "permittivity_at_633_nm": {"ε1": -5.9, "ε2": 18}, "interband_ε2": {"0.5 eV": 21, "0.75 eV": 58, "1 eV": 35, "1.25 eV": 22, "1.5 eV": 19, "2 eV": 16, "3 eV": 8.1, "5 eV": 6.2}, "plasmonic_quality_−ε1/ε2_at_633_nm": 0.34, "colour_CIELAB": {"L*": 78, "a*": 1, "b*": 5, "C*": 5}, "sunlight_absorbed_by_an_opaque_piece_percent": 42, "daylight_through_a_10_nm_film_percent": 32, "width_of_hyperbolic_range_eV": 0.0, "absorption_of_a_small_sphere_in_water_um2_per_um3": {"400 to 700 nm": 24, "700 to 1350 nm": 6.2}, "mean_interband_ε2_from_800_to_2500_nm": 33}, "ground_state": {"method": "r²SCAN", "program": "dft", "energy_above_hull_meV_per_atom": 85, "magnetic_order": "none"}, "notes_on_the_results": {"notes": ["The free electrons' plasma energy is 3.73 eV (4.3 across c and 2.2 along c). The plasmon is given for light polarised across c, where the crystal conducts best. That polarisation's ε₁ first rises through zero at 0.62 eV, but with an ε₂ of 40 that is too damped to count as a plasmon. That polarisation has no plasmon up to 21 eV.", "Up to 8 eV, the mean ε₂ of the transitions between bands has a local peak of 58 at 0.8 eV. For light polarised across c, the ε₂ of the transitions between bands is already over 1 at 0.3 eV, the lowest energy that is looked at, so no onset is given.", "At 633 nm, by axis, ε is −3.6 + 13i across c and −11 + 27i along c. Depending on the polarisation, it reflects 53% across c and 66% along c, a contrast of 13 points.", "The absorption of a small sphere of it in water has no strong, clear peak between 0.5 and 5 eV, but rises to 65 μm² per μm³ by 5 eV. The sphere's plasmon needs ε₁ near −3.5 and a small ε₂.", "From 3.27 eV to 4.65 eV, ε₁ is negative for one polarisation and positive for another, and that is the widest of several such stretches. But to count as hyperbolic it has to be larger in size than ε₂ in both, and no such range is 0.05 eV wide. Within that stretch it comes nearest at 3.68 eV, where ε is −2.2 + 7.2i across c and 2.0 + 5.9i along c.", "The remaining notes are on the crystal's structure and ground state.", "Started from a learned potential's guess instead, DFT relaxes the crystal into another form, with space group P-4m2 and 25.32 Å³ per atom, which is 3 meV per atom lower."]}, "run_times": {"this_property": ["r²SCAN single point with independent-particle optics (10 atoms, 256 k-points, 128-point k-mesh for the optics, 166 bands, k·p interpolation between the k-points): 3.0 min on 4 vCPUs (Intel Xeon)."]}}